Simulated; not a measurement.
{"formula": "In8SbAs7", "space_group": "F-43m", "property": "band gap", "method": {"name": "HSE06, without phonons or spin–orbit coupling, but for the values that name the coupling", "program": "dft"}, "notes": ["Whether the gap is direct is left open, since the calculated cell is nearly 8 copies of a smaller one, whose bands it folds together.", "The change that spin–orbit coupling makes to the gap is from HSE06 made self-consistent with it.", "The gap with the coupling is the one to compare with measurement.", "In our tests on 16 gaps under 4 eV, HSE06 with the coupling was 0.2 eV narrower than measured on average, and it can be 1 eV narrower in an ionic crystal."], "caution": "Some of these results are doubtful; see the notes after them.", "values": {"band_gap_eV": 0.23, "gap_type": null, "least_direct_gap_eV": null, "band_gap_with_spin_orbit_eV": 0.07}, "structure": {"cell": {"a": 12.278}, "sites": [["In", "16e", 0.1295, 0.1295, 0.1295], ["In", "16e", 0.6247, 0.6247, 0.6247], ["Sb", "4a", 0, 0, 0], ["As", "4b", 0.5, 0.5, 0.5], ["As", "24g", 0.5005, 0.25, 0.25]], "relaxed_in": "r²SCAN+rVV10", "starting_structure": "an ordered model of a disordered alloy, made by putting other elements into a structure from the Materials Project or the Crystallography Open Database and relaxing it with the learned potential PET-OMat"}, "ground_state": {"method": "r²SCAN+rVV10", "program": "dft", "energy_above_hull_meV_per_atom": 12, "band_gap_eV": 0.0, "band_gap_with_spin_orbit_eV": 0.0, "magnetic_order": "none"}, "notes_on_the_results": {"notes": ["In so narrow a gap the coupling may have inverted the bands, which this calculation doesn't check.", "The remaining notes are on the crystal's structure and ground state.", "The ground state's bands, in r²SCAN+rVV10, touch or overlap only slightly, and that functional can close a real gap."], "on_the_method": {"known_error": "In our tests on 27 semiconductors to which it gave under 1 eV, HSE06 missed the measured gap by 0.2 eV on average."}}, "run_times": {"this_property": ["HSE06 single point with band energies, 8 runs (16 atoms): from 34 s (3×3×3 k-mesh, bands at 2 k-points) to 62 s (16 k-points, bands at 2 k-points) on 16 vCPUs (AMD EPYC), summing to 6.1 min.", "HSE06+SOC single point (16 atoms, 3×3×3 k-mesh): 4.0 min on 32 vCPUs (Intel Xeon).", "HSE06+SOC single point with band energies, 3 runs (16 atoms, 3×3×3 k-mesh, bands at 2 k-points): 7.9 to 8.5 min each on 16 vCPUs (AMD EPYC), summing to 25 min.", "Together these used 10 vCPU-hours."]}}